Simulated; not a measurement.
{"formula": "Ag5Zn", "space_group": "Cm", "property": "orbital make-up of the electronic states", "method": {"name": "r²SCAN, with Löwdin's projections of the states", "program": "our DFT code", "known_error": "In our tests on 61 crystals, our DFT code and VASP agreed within 0.05 eV on a centre and 1 point on a share nine times in ten, but another choice of orbitals often changes a share by 10 to 60% of itself, and typically moves a centre by 0.1 eV, or by 0.3 for an early metal's d and 0.7 for a metal's p."}, "notes": ["Our DFT code projects the states on free atoms' orbitals, made orthogonal by Löwdin's method, and our own script averages over energy, so counts and shares are approximate.", "A shell's centre is the mean energy of the middle 80% of its filled states, over all its element's atoms, and its marks are the means around their 10% and 90% points. Its count includes its share of the bonds, so a formally empty shell has one too.", "In our tests against measurement (in arXiv:1505.05245 and arXiv:2007.11150), r²SCAN put the d states of Zn and Cd 1.6 to 3.2 eV too high.", "Energies are from the Fermi level, and states are counted down to −12 eV, or −17 for Zn 3d. A shell may have gaps between its marks, so its centre is a mean and needn't be a level. Weight in a distant band can pull a mark far out, and the centre too.", "Densities of states are of both spins, and are converged to about 5%, except beside narrow peaks and in dips. Those at the Fermi level are averaged over about 0.1 eV, so beside a steep edge they take in its tail."], "caution": "Some of these results are doubtful; see the notes after them.", "values": {"filled_shells": {"Ag 4d": {"electrons_per_atom": 9.9, "centre_eV": -4.89, "lower_mark_eV": -6.3, "upper_mark_eV": -3.6}, "Zn 3d": {"electrons_per_atom": 10.0, "centre_eV": -7.67, "lower_mark_eV": -7.9, "upper_mark_eV": -7.0}}, "states_at_the_fermi_level_per_eV_per_atom": 0.26, "mean_states_per_eV_per_atom_in_ranges_from_the_fermi_level": {"−1.5 to 0 eV": 0.25, "−0.3 to 0 eV": 0.27, "0 to 0.3 eV": 0.26, "0 to 1.5 eV": 0.26}, "shares_at_the_fermi_level_percent": {"Ag 4d": 12, "the rest": 88}, "states_at_the_fermi_level_per_eV_per_atom_of_its_element": {"Ag 4d": 0.037, "Zn 3d": 0.004}}, "structure": {"cell": {"a": 10.582, "b": 2.92, "c": 6.789, "beta": 106.67}, "sites": [["Ag", "2a", 0, 0, 0], ["Ag", "2a", 0.0418, 0, 0.6056], ["Ag", "2a", 0.3216, 0, 0.6774], ["Ag", "2a", 0.3726, 0, 0.2574], ["Ag", "2a", 0.6601, 0, 0.3361], ["Zn", "2a", 0.7103, 0, 0.935]], "relaxed_in": "r²SCAN", "starting_structure": "a calculated one from the Alexandria database"}, "ground_state": {"method": "r²SCAN", "program": "our DFT code", "energy_above_hull_meV_per_atom": 13, "magnetic_order": "none"}, "notes_on_the_results": {"notes": ["Within 1.5 eV of the Fermi level the density of states, per eV and atom and averaged over about 0.1 eV, is highest (0.29) at −0.80 eV. Within 1.5 eV of the Fermi level it is lowest (0.22) at −1.25 eV.", "The rest of the states lies in shells that aren't named, such as most elements' outer s, or in no orbital, as between the atoms. At the Fermi level it is so large that the named shells are a poor description. Most metals' empty p shells aren't projected on, so their neighbours' counts and shares take in part of that weight."]}, "run_times": {"this_property": ["Our DFT code, r²SCAN single point with density of states (6 atoms, 1,014 k-points, 5,290-point k-mesh for the density of states): 1.7 min on 16 vCPUs (Intel Xeon)."]}}